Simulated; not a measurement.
{"formula": "La5AsSe4", "space_group": "I4/mmm", "property": "optical response and colour of a metal", "method": {"name": "r²SCAN+rVV10", "program": "dft", "known_error": "In our tests on 21 metals, its reflectance near 633 nm missed the measured one by 4 percentage points in the median, but by 19 to 28 in copper, TiN and AuAl₂, and in an earlier test by 38 in VN."}, "notes": ["The spectrum is that of independent particles, without local fields or spin–orbit coupling. The free electrons' damping isn't calculated, but taken as 0.1 eV. The transitions between bands are smeared by 0.1 eV, and their lifetimes, which would smooth peaks and dips, are left out.", "A reflectance is a flat surface's at normal incidence, and the colour is that of its mirror reflection in daylight. They and ε are means over polarisations. The film is free-standing and has that mean ε, and the sunlight is AM1.5G. The sphere is far smaller than the wavelength, and a value for a range is a mean over photon energy. The dip is the lowest clear local minimum from 390 to 750 nm, and its place is only rough.", "r²SCAN+rVV10 misplaces the f levels of La, so the transitions from or to them are unreliable.", "The lowest plasmon is taken as the first energy at which ε₁ rises through zero with an ε₂ under 2, or under 5 if that zero is sharp. The strongest peak of energy loss can lie far higher. Over 8 eV ε₁ often grazes zero, so the plasmon can be many eV wide, and another zero could have counted. Its energy hasn't been tested against measurement."], "structure": {"cell": {"a": 4.313, "c": 30.482}, "sites": [["La", "2a", 0, 0, 0], ["La", "4e", 0, 0, 0.2011], ["La", "4e", 0, 0, 0.4011], ["As", "2b", 0, 0, 0.5], ["Se", "4e", 0, 0, 0.1006], ["Se", "4e", 0, 0, 0.3006]], "relaxed_in": "r²SCAN+rVV10", "starting_structure": "a calculated one from the Alexandria database"}, "values": {"unscreened_plasma_energy_of_free_electrons_eV": 4.66, "least_unscreened_plasma_energy_over_polarisations_eV": 4.27, "polarisation_of_plasmon_and_onset": "across c", "lowest_plasmon_eV": 11.29, "interband_onset_eV": null, "reflectance_percent": {"450 nm": 19, "550 nm": 19, "633 nm": 17, "650 nm": 18}, "permittivity_at_633_nm": {"ε1": 1.2, "ε2": 2.9}, "dip_in_reflectance": {"wavelength_nm": 600, "reflectance_percent": 16}, "interband_ε2": {"0.5 eV": 13, "0.75 eV": 3.7, "1 eV": 2.1, "1.25 eV": 1.4, "1.5 eV": 1.5, "2 eV": 2.6, "3 eV": 3.0, "5 eV": 7.0}, "colour_CIELAB": {"L*": 50, "a*": -5, "b*": -1, "C*": 5}, "sunlight_absorbed_by_an_opaque_piece_percent": 51, "daylight_through_a_10_nm_film_percent": 69, "width_of_hyperbolic_range_eV": 0.0, "absorption_of_a_small_sphere_in_water_um2_per_um3": {"400 to 700 nm": 20, "700 to 1350 nm": 26}, "mean_interband_ε2_from_800_to_2500_nm": 3.2}, "ground_state": {"method": "r²SCAN+rVV10", "program": "dft", "energy_above_hull_meV_per_atom": 6, "magnetic_order": "none"}, "notes_on_the_results": {"notes": ["The free electrons' plasma energy is 4.66 eV (4.8 across c and 4.3 along c). The plasmon is given for light polarised across c, where the crystal conducts best. That polarisation's ε₁ first rises through zero at 1.80 eV, but with an ε₂ of 2.7 that is too damped to count as a plasmon. With such a loss a zero counts only if its width is under a fifth of its energy, and this one's width is 0.59 eV. The lowest zero that is sharp, or has little loss, is the plasmon at 11.29 eV.", "Up to 8 eV, the mean ε₂ of the transitions between bands has local peaks of 3.9 at 2.5 eV and 8.7 at 5.6 eV. For light polarised across c, the ε₂ of the transitions between bands is already over 1 at 0.3 eV, the lowest energy that is looked at, so no onset is given. A clear window, in which it stays under 1 just above the plasmon, is looked for only where the plasmon lies under 5 eV.", "Between 0.5 and 5 eV, a small sphere of it in water absorbs with its most prominent peak at 1.51 eV, where its cross-section for each volume is 75 μm² per μm³ and ε is −3.5 + 2.1i for the polarisation that absorbs most. The sphere's plasmon needs ε₁ near −3.5 and a small ε₂.", "From 6.81 eV to 7.10 eV, ε₁ is negative for one polarisation and positive for another, and that is the widest of several such stretches. But to count as hyperbolic it has to be larger in size than ε₂ in both, and no such range is 0.05 eV wide. Within that stretch it comes nearest at 7.00 eV, where ε is −0.16 + 6.6i across c and 0.65 + 5.8i along c."]}, "run_times": {"this_property": ["r²SCAN+rVV10 single point with independent-particle optics (10 atoms, 200 k-points, 138 empty bands, k·p interpolation between the k-points): 48 min on 4 vCPUs (AMD EPYC)."]}}